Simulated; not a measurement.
{"formula": "AgGaGeO4", "space_group": "I-4", "property": "electric field gradients and quadrupole couplings", "method": {"name": "r²SCAN", "program": "dft", "known_error": "In our tests on 74 crystals, 83 quadrupole couplings of various elements lay typically 10% from the measured ones, and within 25% four times in five, though small ones can be far off."}, "notes": ["The gradients are for atoms at rest. Vzz is the tensor's principal value of largest size. A coupling is the size of eQVzz/h, for the isotope's tabulated quadrupole moment Q (Stone, IAEA, INDC(NDS)-0833, 2021).", "The remaining notes are on the crystal's structure and ground state.", "r²SCAN puts Cu's and Ag's filled d levels too high, so such a compound's gap is typically 0.8 to 1.5 eV too narrow, and can close."], "structure": {"cell": {"a": 5.148, "c": 7.786}, "sites": [["Ag", "2a", 0, 0, 0], ["Ga", "2b", 0, 0, 0.5], ["Ge", "2c", 0, 0.5, 0.25], ["O", "8g", 0.1525, 0.2603, 0.3738]], "relaxed_in": "r²SCAN", "starting_structure": "a calculated one from the Alexandria database"}, "values": {"sites": {"Ag": {"Vzz_1e21_V_per_m2": 7.51, "asymmetry": 0.0}, "Ga": {"Vzz_1e21_V_per_m2": 1.86, "asymmetry": 0.0, "Vzz_axis": "along c", "isotope": "69Ga", "quadrupole_coupling_size_MHz": 7.69, "highest_NQR_line_MHz": 3.84}, "Ge": {"Vzz_1e21_V_per_m2": 0.35, "asymmetry": 0.0, "isotope": "73Ge", "quadrupole_coupling_size_MHz": 1.67, "highest_NQR_line_MHz": 0.278}, "O": {"Vzz_1e21_V_per_m2": 9.14, "asymmetry": 0.78, "isotope": "17O", "quadrupole_coupling_size_MHz": 5.66, "highest_NQR_line_MHz": 1.55}}}, "ground_state": {"method": "r²SCAN", "program": "dft", "energy_above_hull_meV_per_atom": 67, "magnetic_order": "none"}, "notes_on_the_results": {"notes": ["By Löwdin's projections, Ga's p orbital along the axis of Vzz holds 0.40 electrons, and the two across it 0.41 each on average. These counts move charge from anions to cations, so they compare only between sites with like neighbours, and to about 0.03 electron. In our tests an imbalance of under 0.2 electron followed the gradient poorly."]}, "run_times": {"this_property": ["r²SCAN single point with electric field gradients (7 atoms, 7×7×7 k-mesh): 12 s on 4 vCPUs (AMD EPYC).", "r²SCAN single point (7 atoms, 7×7×7 k-mesh): 14 s on 4 vCPUs (AMD EPYC).", "Together these used 1.7 vCPU-minutes."]}}